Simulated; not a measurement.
{"formula": "Sr5Cd4In", "space_group": "P4/mmm", "property": "relaxed structure and formation energy", "method": {"name": "r²SCAN", "program": "dft", "known_error": "On alloys and other crystals with few anions or none in our tests, it missed measured formation enthalpies by 0.05 eV per atom and volumes by 1.5% on average. Its competing phases and elements may have used any of our builds. Put on one zero, their energies agreed within 0.13 meV per atom in nine of ten, but about one magnetic run in fifty ended in another state."}, "notes": ["A learned potential took the relaxation's first steps, and DFT finished it. No distortion of lower symmetry was looked for, except any that an order of spins or orbitals brings, so the crystal may be unstable against one.", "The hull is built from a list of measured and predicted phases of these elements, in the same method. Most of those were relaxed by a learned potential and then loosely by DFT, which in a few left the potential's cell as it was.", "The states at the Fermi level are averaged over about 0.1 eV.", "A label such as Sr1 counts that element's sites, in the structure's order.", "The formation energy is relative to fcc Sr (ferromagnetic in r²SCAN, unlike the real metal; the moments lower that metal by about 8 meV per Sr atom), hcp Cd and tetragonal In.", "Our list of phases has no other structure of this formula, so none was compared."], "values": {"formation_energy_eV_per_atom": -0.383, "energy_above_hull_meV_per_atom": 5, "cohesive_energy_eV_per_atom": 1.95, "band_gap_eV": 0.0, "states_at_fermi_level_per_eV_per_atom": 0.67, "unenhanced_sommerfeld_coefficient_mJ_per_K2_per_mol_of_atoms": 1.59, "density_g_per_cm3": 5.03, "volume_Å3_per_atom": 33.07, "magnetic_order": "none", "dimensions_of_bonding": 3, "is_polar": false, "nearest_neighbours_Å": {"Sr–Cd": 3.49, "Sr–In": 3.51}, "neighbours": {"Sr1": "8 Cd at 3.49 Å and 6 Sr (4 at 4.04 and 2 at 4.06 Å)", "Sr2": "8 Cd (4 at 3.50 and 4 at 3.51 Å) and 6 Sr (4 at 4.04, 1 at 4.05 and 1 at 4.06 Å)", "Sr3": "4 Cd at 3.49 Å, 4 In at 3.51 Å and 6 Sr (4 at 4.04, 1 at 4.05 and 1 at 4.08 Å)", "Cd1": "8 Sr (4 at 3.49 and 4 at 3.51 Å)", "Cd2": "8 Sr (4 at 3.49 and 4 at 3.50 Å) [cube]", "In": "8 Sr at 3.51 Å [cube]"}, "lowest_mixture_of_other_formulas": [{"formula": "Sr4Cd3In", "space_group": "I4/mmm", "share_of_atoms": 0.8, "formation_energy_eV_per_atom": -0.4, "structure_is_from": "Alexandria"}, {"formula": "SrCd", "space_group": "Pm-3m", "share_of_atoms": 0.2, "formation_energy_eV_per_atom": -0.339, "structure_is_from": "the Materials Project"}], "energy_above_that_mixture_meV_per_atom": 5}, "structure": {"cell": {"a": 4.036, "c": 20.304}, "sites": [["Sr", "1a", 0, 0, 0], ["Sr", "2g", 0, 0, 0.2], ["Sr", "2g", 0, 0, 0.3995], ["Cd", "2h", 0.5, 0.5, 0.0989], ["Cd", "2h", 0.5, 0.5, 0.3002], ["In", "1d", 0.5, 0.5, 0.5]], "relaxed_in": "r²SCAN", "before_relaxation": {"source": "a calculated one, made by putting other elements into a structure from the Materials Project or the Crystallography Open Database and relaxing it with the learned potential PET-OMat", "space_group": "P4/mmm", "cell": {"a": 4.062, "c": 20.572}, "sites": [["Sr", "1a", 0, 0, 0], ["Sr", "2g", 0, 0, 0.1993], ["Sr", "2g", 0, 0, 0.3988], ["Cd", "2h", 0.5, 0.5, 0.0993], ["Cd", "2h", 0.5, 0.5, 0.2984], ["In", "1d", 0.5, 0.5, 0.5]]}}, "notes_on_the_results": {"notes": ["The relaxed crystal is itself among the listed phases, one from Alexandria.", "No lower state came from starting with parallel spins."]}, "run_times": {"relaxation_and_ground_state": ["The learned potential PET-MAD, first guess at the structure, which DFT may not use (10 atoms): 11 s on 4 vCPUs (AMD EPYC).", "r²SCAN single point, 5 runs (10 atoms): from 10 s (32 k-points, spin-polarised) to 46 s (98 k-points, spin-polarised, light settings) on 4 vCPUs, summing to 2.3 min.", "r²SCAN relaxation (10 atoms, 128 k-points, 4 steps): 10 s on 16 vCPUs (Intel Xeon).", "r²SCAN single point with band energies (10 atoms, 128 k-points, bands at 96 k-points): 15 s on 16 vCPUs (Intel Xeon).", "Together these used 17 vCPU-minutes."]}}